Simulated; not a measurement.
{"formula": "Pb3Zr2TiO9", "space_group": "P3m1", "property": "electronic permittivity and Born charges", "method": {"name": "HSE06 perturbation theory, with the ions held, on the structure from r²SCAN", "program": "dft", "known_error": "In our tests of HSE06 on 19 crystals without moments, the electronic permittivity was typically 2% from the measured one, and at worst 35% too low."}, "notes": ["The indices and the reflectance, at normal incidence, hold well below the gap and above the vibrations, and the polarisability is by Clausius and Mossotti's relation. A single permittivity is a mean over directions, and the single index and the reflectance follow from the mean electronic permittivity. The principal indices are listed lowest first, and the birefringence is their spread.", "Tensors have x along a and y in the plane of a and b, and a Born tensor is that of the atom at its site's listed position, with a row for each direction of the field. An element's sites are numbered in the structure's order.", "The structure's stability wasn't tested in HSE06.", "The values leave out spin–orbit coupling.", "The remaining notes are on the crystal's structure and ground state.", "In a wide-gap oxide of Ti, V, Nb, Ta, Mo or W, the gap in r²SCAN is typically 0 to 15% below the measured edge of absorption, by our tests.", "With spin–orbit coupling a gap in r²SCAN is usually too narrow, so it needn't be nearer the real one than the gap without."], "values": {"electronic_permittivity": 5.48, "refractive_index": 2.34, "principal_refractive_indices": [2.295, 2.364, 2.364], "birefringence": 0.069, "reflectance_below_the_gap": 0.161, "electronic_polarisability_Å3_per_formula_unit": 29.9, "electronic_permittivity_tensor": [[5.59, 0, 0], [0, 5.59, 0], [0, 0, 5.27]], "born_charges_e": [{"site": "Pb1", "mean": 3.47, "tensor": [[3.42, 0, 0], [0, 3.42, 0], [0, 0, 3.57]]}, {"site": "Pb2", "mean": 3.49, "tensor": [[3.66, 0, 0], [0, 3.66, 0], [0, 0, 3.15]]}, {"site": "Pb3", "mean": 3.34, "tensor": [[3.29, 0, 0], [0, 3.29, 0], [0, 0, 3.43]]}, {"site": "Zr1", "mean": 5.77, "tensor": [[5.93, 0, 0], [0, 5.93, 0], [0, 0, 5.46]]}, {"site": "Zr2", "mean": 5.91, "tensor": [[6.11, 0, 0], [0, 6.11, 0], [0, 0, 5.51]]}, {"site": "Ti", "mean": 5.79, "tensor": [[6.16, 0, 0], [0, 6.16, 0], [0, 0, 5.07]]}, {"site": "O1", "mean": -3.07, "tensor": [[-3.57, 0.85, -0.71], [0.85, -2.6, 0.41], [-0.73, 0.42, -3.04]]}, {"site": "O2", "mean": -3.14, "tensor": [[-3.92, 1.1, -0.9], [1.1, -2.66, 0.52], [-0.84, 0.49, -2.82]]}, {"site": "O3", "mean": -3.05, "tensor": [[-3.65, 0.88, -0.69], [0.88, -2.64, 0.4], [-0.7, 0.41, -2.87]]}]}, "structure": {"cell": {"a": 5.787, "c": 7.201}, "sites": [["Pb", "1a", 0, 0, 0], ["Pb", "1b", "1/3", "2/3", 0.3345], ["Pb", "1c", "2/3", "1/3", 0.6543], ["Zr", "1a", 0, 0, 0.535], ["Zr", "1b", "1/3", "2/3", 0.88], ["Ti", "1c", "2/3", "1/3", 0.2056], ["O", "3d", 0.1593, 0.8407, 0.7409], ["O", "3d", 0.4997, 0.5003, 0.0823], ["O", "3d", 0.8225, 0.1775, 0.3996]], "relaxed_in": "r²SCAN", "starting_structure": "a calculated one from the Materials Project"}, "ground_state": {"method": "r²SCAN", "program": "dft", "energy_above_hull_meV_per_atom": 36, "magnetic_order": "none"}, "notes_on_the_results": {"notes": ["The remaining notes are on the crystal's structure and ground state.", "Another structure of this formula, one from the Materials Project in space group Cm, lies 9 meV per atom below the crystal."]}, "run_times": {"this_property": ["HSE06 single point (15 atoms, 18 k-points): 9 s on 16 vCPUs (AMD EPYC).", "HSE06 DFPT permittivity and Born charges with their ground state (15 atoms, 18 k-points, further k-points of its own for the field's response): 55 s on 16 vCPUs (AMD EPYC).", "Together these used 17 vCPU-minutes."]}}